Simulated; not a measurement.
{"title": "The residual resistivity of Mo (bcc) with S on sites of Mo, 3.0 for each 100 of all its sites", "composition, at.%": {"Mo": 97.0, "S": 3.0}, "the perfect crystal": "Mo (bcc), Im-3m (229)", "series": ["The residual resistivity of Mo (bcc) with S on sites of Mo", "The residual resistivity of Mo (bcc) with defects, about 3 for each 100 of all the crystal's sites", "The residual resistivity of metals with S on sites of the host, about 3 for each 100 of all the crystal's sites"], "method": "The Kubo–Greenwood formula, summed by our own script on the levels and velocities of plane-wave PAW DFT in VASP 6.6.1, in r²SCAN, PBEsol and LDA, all on structures that PBEsol relaxed at 400 eV on 2×2×2 k-points. Each method has one self-consistent run on each cell, on 8 other inequivalent k-points, at 400 eV, with a Gaussian smearing of 0.1 eV and the PBE PAW datasets S and Mo. The runs have no spin, and no moments were tried. A periodic cell conducts perfectly by itself, so each one's conductivity, as a mean over directions, was summed with an added scattering rate η of 0.1 to 0.5 eV (a Lorentzian's half width), and fitted to 1/(ρ + aη) + cη. The result is the cells' mean ρ, and the extrapolation is our own. The atoms are at rest, so it leaves out phonons, as well as grain boundaries, surfaces, spin–orbit coupling and localisation beyond the cell.", "structures found by": "Three supercells of different shapes each had 200 Mo sites. In each, 6 random Mo atoms were replaced by S. Each cell was shaken and relaxed on the learned potential PET-MAD, and PBEsol then relaxed its atoms and its cell. The disorder is frozen in, and wasn't annealed. We didn't calculate whether the crystal would hold so much, or would hold it in this form, so a real film may instead have other defects, clusters or a second phase.", "our tests": "We compared about 680 of our results with about 3 defects for each 100 sites, in PBEsol, with the dilute limit by another method and program, which they needn't match exactly. In hosts with ample carriers, about 530 defects with no spin gave a median of 0.99 times that limit, with four fifths between 0.78 and 1.22 times, and all between 0.3 and 2.5. Another 70 weak scatterers, whose limit is under 5 µΩ·cm, gave 0.8 to 2.3 times, and 34 that were run with spin 0.2 to 1.9. In semimetals and other hosts with few carriers, 46 gave 0.1 to 3.3 times. That leaves out the cases that we call unresolved and ten whose guests lay in another place, and no larger amount was compared. The functionals share these errors, so their spread is no bound on them.", "lab check": "This method narrowly passed its lab check on crystals. r²SCAN (or PBEsol, for three with moments) was off by a factor of 1.32 on average, where our limit for passing is 1.35, against the measured residual resistivities of 21 crystals with 2 to 26% of vacancies or solutes. It gave 0.6 to 1.3 times the measured value, but 3.5 times for one nitride whose perfect crystal is unstable. It put in the right order all ten pairs that differ only in amount, and whose measured values differ by over 20%. None had interstitials or exchanged atoms, and none was of NiAl, TiN, Ru, Mo, Rh or Ir.", "results": {"r²SCAN": {"the residual resistivity, in µΩ·cm": 28.6, "the same from each cell alone, µΩ·cm": [31.8, 27.0, 27.2], "the same from η of 0.2 to 0.6 eV, µΩ·cm": 30.2, "the same for the perfect crystal, which should give zero, µΩ·cm": 0.1, "states at the Fermi level, per eV and atom": 0.57, "the perfect crystal's states there": 0.52}, "PBEsol": {"the residual resistivity, in µΩ·cm": 27.0, "the same from each cell alone, µΩ·cm": [30.1, 25.2, 25.8], "the same from η of 0.2 to 0.6 eV, µΩ·cm": 28.7, "the same for the perfect crystal, which should give zero, µΩ·cm": 0.1, "states at the Fermi level, per eV and atom": 0.62, "the perfect crystal's states there": 0.57}, "LDA": {"the residual resistivity, in µΩ·cm": 26.6, "the same from each cell alone, µΩ·cm": [29.4, 24.7, 25.7], "the same from η of 0.2 to 0.6 eV, µΩ·cm": 28.2, "the same for the perfect crystal, which should give zero, µΩ·cm": 0.1, "states at the Fermi level, per eV and atom": 0.62, "the perfect crystal's states there": 0.57}}, "the methods' range, as % of their mean": 7, "the resistivity over the number of defects for each 100 of all the sites, µΩ·cm": {"r²SCAN": 9.5, "PBEsol": 9.0, "LDA": 8.9}, "each element's rough share of the states at the Fermi level within the atoms' spheres, in r²SCAN, %": {"Mo": 99, "S": 1}, "the relaxed cells, in PBEsol": {"density, g/cm³": 10.3, "the perfect crystal's density, g/cm³": 10.5, "swelling over the perfect crystal with as many sites, % by volume (unsure by 0.5 points or more)": -0.7, "the largest principal strain of any cell against the perfect crystal, at equal volumes, % (unsure by up to 2 points)": 0.1, "rms move of the atoms from their sites, Å": 0.04, "shortest and typical distance from an atom of the first element to the nearest of the second, Å": {"S–S": [3.19, 5.09], "S–Mo": [2.42, 2.52], "Mo–Mo": [2.64, 2.68]}}, "the first cell": {"vectors, Å": [[-3.121, -6.228, -12.456], [3.108, -12.455, 6.231], [-14.027, -1.568, 4.672]], "atoms, Å": [["S", -7.88, -10.98, -4.77], ["S", -9.25, -15.47, 0.0], ["S", -4.69, -11.0, 1.6], ["S", -12.33, -6.12, 3.15], ["S", -9.52, -3.32, 3.19], ["S", -7.64, -1.39, 1.49], ["Mo", -9.32, -18.67, -3.14], ["Mo", -7.81, -17.08, -4.67], ["Mo", -6.23, -15.57, -6.23], ["Mo", -6.27, -18.68, -3.13], ["Mo", -4.68, -17.12, -4.67], ["Mo", -3.13, -15.57, -6.22], ["Mo", -1.58, -14.02, -7.79], ["Mo", -1.57, -17.13, -4.67], ["Mo", -14.03, -14.03, -4.67], ["Mo", -12.48, -12.47, -6.23], ["Mo", -14.03, -17.14, -1.56], ["Mo", -12.48, -15.59, -3.11], ["Mo", -10.92, -14.02, -4.68], ["Mo", -9.36, -12.44, -6.22], ["Mo", -7.82, -10.89, -7.84], ["Mo", -6.24, -9.35, -9.34], ["Mo", -4.68, -7.8, -10.9], ["Mo", -12.46, -18.71, -0.01], ["Mo", -10.9, -17.15, -1.56], ["Mo", -9.38, -15.59, -3.13], ["Mo", -7.79, -14.06, -4.65], ["Mo", -6.28, -12.44, -6.19], ["Mo", -4.7, -10.91, -7.78], ["Mo", -3.13, -9.34, -9.34], ["Mo", -7.82, -17.11, -1.53], ["Mo", -6.24, -15.57, -3.1], ["Mo", -4.69, -14.0, -4.67], ["Mo", -3.13, -12.46, -6.22], ["Mo", -1.56, -10.9, -7.79], ["Mo", -4.69, -17.13, -1.56], ["Mo", -3.13, -15.56, -3.11], ["Mo", -1.56, -14.01, -4.66], ["Mo", -0.01, -15.57, -3.11], ["Mo", -15.59, -9.36, -6.23], ["Mo", -14.0, -7.84, -7.81], ["Mo", -14.03, -10.91, -4.69], ["Mo", -12.47, -9.34, -6.2], ["Mo", -10.93, -7.82, -7.76], ["Mo", -14.03, -14.02, -1.56], ["Mo", -12.47, -12.48, -3.1], ["Mo", -10.95, -10.91, -4.66], ["Mo", -9.35, -9.38, -6.21], ["Mo", -7.81, -7.79, -7.78], ["Mo", -6.24, -6.22, -9.33], ["Mo", -12.5, -15.6, 0.01], ["Mo", -10.88, -14.04, -1.55], ["Mo", -9.34, -12.45, -3.13], ["Mo", -6.27, -9.36, -6.21], ["Mo", -4.7, -7.8, -7.78], ["Mo", -3.12, -6.23, -9.35], ["Mo", -10.9, -17.14, 1.54], ["Mo", -7.81, -14.02, -1.53], ["Mo", -6.26, -12.45, -3.12], ["Mo", -4.66, -10.89, -4.66], ["Mo", -3.13, -9.34, -6.23], ["Mo", -1.57, -7.78, -7.78], ["Mo", -7.82, -17.12, 1.56], ["Mo", -6.22, -15.59, 0.0], ["Mo", -4.7, -14.0, -1.56], ["Mo", -3.12, -12.46, -3.1], ["Mo", -1.57, -10.89, -4.67], ["Mo", -3.13, -15.57, 0.01], ["Mo", -1.58, -14.01, -1.55], ["Mo", -0.01, -12.45, -3.11], ["Mo", 0.0, -15.57, 0.0], ["Mo", -14.03, -7.8, -4.67], ["Mo", -12.48, -6.27, -6.24], ["Mo", -14.03, -10.92, -1.56], ["Mo", -12.48, -9.36, -3.12], ["Mo", -10.9, -7.79, -4.67], ["Mo", -9.38, -6.25, -6.25], ["Mo", -12.47, -12.48, 0.0], ["Mo", -10.91, -10.9, -1.56], ["Mo", -9.35, -9.35, -3.12], ["Mo", -7.79, -7.76, -4.66], ["Mo", -6.25, -6.23, -6.23], ["Mo", -4.68, -4.67, -7.78], ["Mo", -12.48, -15.58, 3.12], ["Mo", -10.89, -14.05, 1.54], ["Mo", -9.36, -12.43, -0.01], ["Mo", -7.78, -10.9, -1.54], ["Mo", -6.25, -9.34, -3.12], ["Mo", -4.68, -7.79, -4.67], ["Mo", -3.13, -6.23, -6.22], ["Mo", -9.37, -15.59, 3.16], ["Mo", -7.81, -14.03, 1.54], ["Mo", -6.23, -12.45, 0.03], ["Mo", -4.69, -10.89, -1.59], ["Mo", -3.11, -9.33, -3.11], ["Mo", -1.55, -7.77, -4.65], ["Mo", -6.26, -15.58, 3.12], ["Mo", -4.69, -14.05, 1.56], ["Mo", -3.15, -12.43, 0.03], ["Mo", -1.57, -10.9, -1.55], ["Mo", -0.01, -9.35, -3.12], ["Mo", -1.57, -14.01, 1.56], ["Mo", -0.01, -12.46, -0.01], ["Mo", 1.56, -14.02, 1.57], ["Mo", -15.58, -6.23, -3.13], ["Mo", -14.03, -7.8, -1.57], ["Mo", -12.47, -6.24, -3.12], ["Mo", -12.47, -9.35, 0.0], ["Mo", -10.9, -7.8, -1.57], ["Mo", -9.37, -6.22, -3.13], ["Mo", -7.8, -4.68, -4.66], ["Mo", -12.46, -12.47, 3.11], ["Mo", -10.91, -10.91, 1.56], ["Mo", -9.37, -9.34, 0.0], ["Mo", -7.79, -7.8, -1.55], ["Mo", -6.25, -6.22, -3.09], ["Mo", -4.68, -4.67, -4.66], ["Mo", -10.91, -14.02, 4.67], ["Mo", -9.35, -12.48, 3.12], ["Mo", -7.83, -10.9, 1.56], ["Mo", -6.24, -9.34, 0.01], ["Mo", -4.69, -7.8, -1.56], ["Mo", -3.13, -6.24, -3.11], ["Mo", -1.56, -4.67, -4.67], ["Mo", -9.36, -15.59, 6.24], ["Mo", -7.79, -14.01, 4.67], ["Mo", -6.23, -12.44, 3.09], ["Mo", -3.14, -9.36, 0.01], ["Mo", -1.58, -7.79, -1.54], ["Mo", -4.69, -14.01, 4.63], ["Mo", -3.14, -12.44, 3.11], ["Mo", -1.53, -10.89, 1.56], ["Mo", -0.01, -9.34, 0.0], ["Mo", -1.58, -14.0, 4.67], ["Mo", -0.01, -12.46, 3.12], ["Mo", -12.47, -12.48, 6.23], ["Mo", -14.02, -4.68, -1.55], ["Mo", -14.03, -7.79, 1.56], ["Mo", -12.48, -6.25, -0.02], ["Mo", -10.89, -4.67, -1.52], ["Mo", -12.5, -9.39, 3.11], ["Mo", -10.93, -7.78, 1.57], ["Mo", -9.36, -6.24, 0.0], ["Mo", -7.8, -4.67, -1.54], ["Mo", -6.23, -3.12, -3.11], ["Mo", -10.91, -10.9, 4.67], ["Mo", -9.37, -9.34, 3.11], ["Mo", -7.78, -7.8, 1.55], ["Mo", -6.26, -6.21, 0.01], ["Mo", -4.69, -4.66, -1.54], ["Mo", -3.12, -3.11, -3.11], ["Mo", -10.92, -14.02, 7.77], ["Mo", -9.34, -12.47, 6.24], ["Mo", -7.78, -10.91, 4.67], ["Mo", -6.24, -9.36, 3.1], ["Mo", -4.68, -7.76, 1.55], ["Mo", -3.14, -6.23, 0.01], ["Mo", -1.6, -4.69, -1.56], ["Mo", -7.8, -14.06, 7.8], ["Mo", -6.21, -12.48, 6.24], ["Mo", -4.68, -10.89, 4.71], ["Mo", -3.14, -9.36, 3.1], ["Mo", -1.56, -7.78, 1.55], ["Mo", 0.0, -6.23, 0.0], ["Mo", -3.14, -12.47, 6.26], ["Mo", -1.56, -10.89, 4.67], ["Mo", 0.0, -9.34, 3.12], ["Mo", -0.01, -12.45, 6.22], ["Mo", 1.56, -10.9, 4.67], ["Mo", -14.01, -4.71, 1.57], ["Mo", -10.93, -4.7, 1.62], ["Mo", -9.34, -3.1, -0.02], ["Mo", -12.47, -9.35, 6.22], ["Mo", -10.93, -7.76, 4.65], ["Mo", -9.29, -6.3, 3.1], ["Mo", -7.84, -4.67, 1.59], ["Mo", -6.26, -3.08, 0.02], ["Mo", -10.91, -10.91, 7.79], ["Mo", -9.36, -9.36, 6.22], ["Mo", -7.78, -7.81, 4.68], ["Mo", -6.26, -6.22, 3.12], ["Mo", -4.7, -4.68, 1.57], ["Mo", -3.11, -3.12, 0.0], ["Mo", -1.56, -1.57, -1.56], ["Mo", -9.33, -12.47, 9.36], ["Mo", -7.79, -10.92, 7.78], ["Mo", -6.26, -9.33, 6.23], ["Mo", -4.69, -7.77, 4.67], ["Mo", -3.12, -6.23, 3.12], ["Mo", -1.56, -4.67, 1.55], ["Mo", 0.03, -3.14, -0.02], ["Mo", -1.58, -7.79, 4.67], ["Mo", -0.02, -6.23, 3.12], ["Mo", -12.53, -3.06, 3.11], ["Mo", -12.49, -6.26, 6.27], ["Mo", -10.92, -4.69, 4.62], ["Mo", -7.83, -4.66, 4.67], ["Mo", -6.23, -3.07, 3.09], ["Mo", -4.63, -1.57, 1.56], ["Mo", -0.02, -18.68, -6.22]]}, "run_times": ["relaxations with the learned potential PET-MAD, and not DFT, 4 runs (200 atoms): 34 to 88 s each on 4 vCPUs (AMD EPYC, Intel Xeon).", "PBEsol relaxation, in VASP, 8 runs (200 atoms): 509 to 5,610 s each on 32 vCPUs (AMD EPYC, Intel Xeon).", "r²SCAN single point with optical matrix elements, in VASP, 6 runs (200 atoms): 2,133 to 3,006 s each on 32 vCPUs (AMD EPYC, Intel Xeon).", "PBEsol single point with optical matrix elements, in VASP, 6 runs (200 atoms): 1,168 to 2,375 s each on 32 vCPUs (AMD EPYC, Intel Xeon).", "LDA single point with optical matrix elements, in VASP, 6 runs (200 atoms): 1,130 to 3,453 s each on 32 vCPUs (AMD EPYC)."]}